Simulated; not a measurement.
{"formula": "C16H11N3", "space_group": "P-1", "property": "Bader charges", "method": {"name": "r²SCAN+rVV10, with Bader's analysis of the density", "program": "our DFT code", "known_error": "In our tests on over 100 crystals, our DFT code's and VASP's mean charges of an element differed by 0.01 e in the median, and by about 0.3 e at most, in perchlorates, where our DFT code's match a calculation with all the electrons."}, "notes": ["Sites are numbered by element in the order of the structure's list, and are given only where an element's atoms differ by 0.05 e or more.", "A Bader charge is not an oxidation state: in a salt it's usually smaller, and in an alloy it also counts how the atoms share the space.", "Our own script averages the atoms' charges, and gives any maximum of the density on a bond between two like atoms of a non-metal or metalloid to those atoms.", "The remaining notes are on the crystal's structure and ground state.", "In a crystal of molecules, the gap in r²SCAN+rVV10 was typically 35 to 45% narrower than by G₀W₀ in our tests."], "structure": {"cell": {"a": 6.925, "b": 9.443, "c": 9.881, "alpha": 112.56, "beta": 91.21, "gamma": 91.01}, "sites": [["C", "2i", -0.0018, 0.2115, 0.0227], ["C", "2i", 0.0382, 0.2966, 0.9385], ["C", "2i", 0.1074, 0.3352, 0.5734], ["C", "2i", 0.1429, 0.1852, 0.1092], ["C", "2i", 0.1428, 0.4915, 0.6411], ["C", "2i", 0.2246, 0.3561, 0.9418], ["C", "2i", 0.2271, 0.0755, 0.4604], ["C", "2i", 0.2624, 0.2353, 0.5396], ["C", "2i", 0.3058, 0.9349, 0.7389], ["C", "2i", 0.3304, 0.2438, 0.1123], ["C", "2i", 0.3324, 0.5497, 0.6742], ["C", "2i", 0.3699, 0.33, 0.0275], ["C", "2i", 0.452, 0.2934, 0.5782], ["C", "2i", 0.4827, 0.9462, 0.8143], ["C", "2i", 0.4834, 0.1997, 0.1913], ["C", "2i", 0.4869, 0.4502, 0.6441], ["H", "2i", 0.0384, 0.7109, 0.457], ["H", "2i", 0.0735, 0.6852, 0.1311], ["H", "2i", 0.0256, 0.5708, 0.6664], ["H", "2i", 0.1104, 0.1195, 0.1753], ["H", "2i", 0.146, 0.8357, 0.9784], ["H", "2i", 0.2269, 1.0239, 0.7205], ["H", "2i", 0.2568, 0.4209, 0.8748], ["H", "2i", 0.3659, 0.505, 0.3324], ["H", "2i", 0.4284, 0.7839, 0.4468], ["H", "2i", 0.4278, 0.9529, 0.1298], ["H", "2i", 0.484, 0.6273, 0.9741], ["N", "2i", 0.1981, 0.9459, 0.3933], ["N", "2i", 0.2334, 0.7927, 0.6868], ["N", "2i", 0.3626, 0.71, 0.7298]], "relaxed_in": "r²SCAN+rVV10", "starting_structure": "a measured one from the Crystallography Open Database"}, "values": {"mean_charges_e": {"C": 0.13, "H": 0.08, "N": -0.98}, "charges_of_unlike_sites_e": {"C1": -0.03, "C2": -0.03, "C3": 0.0, "C4": -0.03, "C5": 0.0, "C6": -0.04, "C7": 0.93, "C8": 0.08, "C9": 0.52, "C10": 0.0, "C11": 0.35, "C12": -0.04, "C13": 0.0, "C14": -0.01, "C15": 0.37, "C16": 0.0, "H1": 0.13, "H2": 0.07, "H3": 0.1, "H4": 0.07, "H5": 0.05, "H6": 0.1, "H7": 0.05, "H8": 0.08, "H9": 0.12, "H10": 0.08, "H11": 0.04, "N1": -1.29, "N2": -0.73, "N3": -0.92}, "mean_basin_volumes_Å3": {"C": 10.7, "H": 6.5, "N": 15.7}}, "ground_state": {"method": "r²SCAN+rVV10", "program": "our DFT code", "energy_above_hull_meV_per_atom": 249, "magnetic_order": "none"}, "notes_on_the_results": {"notes": ["The basins leave out 3% of the cell, where the density is under 0.001 electrons per bohr³.", "The remaining notes are on the crystal's structure and ground state.", "Its volume ends 9% smaller than in the measured structure from which it began. The calculation leaves out thermal and zero-point expansion."]}, "run_times": {"this_property": ["Our DFT code, r²SCAN+rVV10 single point with Bader charges (60 atoms, 72 k-points): 23 s on 16 vCPUs (AMD EPYC)."]}}